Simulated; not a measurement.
{"formula": "RbKNbF6", "space_group": "P-31c", "property": "relaxed structure and formation energy", "method": {"name": "r²SCAN", "program": "dft", "known_error": "On oxides and halides in our tests, it missed measured formation enthalpies by 0.07 eV per atom and volumes by 1% on average. Its competing phases and elements may have used any of our builds. Put on one zero, their energies agreed within 0.13 meV per atom in nine of ten, but about one magnetic run in fifty ended in another state."}, "notes": ["A learned potential took the relaxation's first steps, and DFT finished it. No distortion of lower symmetry was looked for, except any that an order of spins or orbitals brings, so the crystal may be unstable against one.", "The hull is built from a list of measured and predicted phases of these elements, in the same method. Most of those were relaxed by a learned potential and then loosely by DFT, which in a few left the potential's cell as it was.", "In our tests the cohesive energies of 22 transition metals missed by 0.4 eV per atom on average, and a compound carries its elements' errors in proportion.", "The formation energy is relative to bcc Rb, bcc K, bcc Nb and F₂ molecules.", "Our list of phases has no other structure of this formula, so none was compared.", "r²SCAN can choose the wrong magnetic order, or give one to a crystal that really has none."], "caution": "Some of these results are doubtful; see the notes after them.", "structure": {"cell": {"a": 6.552, "c": 9.453}, "sites": [["Rb", "2b", 0, 0, 0], ["K", "2c", "1/3", "2/3", 0.25], ["Nb", "2d", "2/3", "1/3", 0.25], ["F", "12i", 0.0726, 0.4074, 0.6417]], "relaxed_in": "r²SCAN", "before_relaxation": {"source": "a calculated one from the Alexandria database", "space_group": "P-31c", "cell": {"a": 6.639, "c": 9.59}, "sites": [["Rb", "2b", 0, 0, 0], ["K", "2c", "1/3", "2/3", 0.25], ["Nb", "2d", "2/3", "1/3", 0.25], ["F", "12i", 0.0723, 0.4064, 0.6415]]}}, "values": {"formation_energy_eV_per_atom": -3.229, "energy_above_hull_meV_per_atom": 39, "cohesive_energy_eV_per_atom": 4.71, "band_gap_eV": 0.96, "gap_is_direct": true, "least_direct_gap_eV": 0.96, "density_g_per_cm3": 3.13, "volume_Å3_per_atom": 19.53, "magnetic_order": "ferromagnetic", "kind_of_order_is_decided_in_this_method": false, "net_moment_μB_per_formula_unit": 1.0, "dimensions_of_bonding": 3, "is_polar": false, "nearest_neighbours_Å": {"Nb–F": 1.99, "K–F": 2.66, "Rb–F": 2.81}, "neighbours": {"Rb": "6 F at 2.81 Å [RbF₆ octahedron, angles 81 to 99°]", "K": "6 F at 2.66 Å", "Nb": "6 F at 1.99 Å [NbF₆ octahedron, angles 84 to 96°]", "F": "1 Nb at 1.99 Å, 1 K at 2.66 Å and 1 Rb at 2.81 Å"}, "shortest_distances_of_other_pairs_Å": {"K–Nb": 3.78}, "lowest_mixture_of_other_formulas": [{"formula": "Rb2NbF6", "space_group": "P-3m1", "share_of_atoms": 0.5, "formation_energy_eV_per_atom": -3.263, "structure_is_from": "the Materials Project"}, {"formula": "K3NbF8", "space_group": "P6_3mc", "share_of_atoms": 0.267, "formation_energy_eV_per_atom": -3.318, "structure_is_by_analogy": true}, {"formula": "K2NbF7", "space_group": "P2_1/c", "share_of_atoms": 0.222, "formation_energy_eV_per_atom": -3.384, "structure_is_from": "the Materials Project"}, {"formula": "Nb", "share_of_atoms": 0.011}], "energy_above_that_mixture_meV_per_atom": 39}, "notes_on_the_results": {"notes": ["The lowest orders that were compared lie within 1 meV per magnetic atom of each other, so in this method the crystal would order only below about 10 K, if at all, unless other pairs of spins couple more strongly.", "The magnetic order is undecided, since the lowest states are too close to rank with confidence.", "The band gap is direct, at M. Both edges of the gap belong to the majority spin. The valence bands are as high at H, to within 0.01 eV.", "Without a U, the gap in r²SCAN of a compound with moments on an open d shell can be several times too narrow."]}, "run_times": {"relaxation_and_ground_state": ["The learned potential PET-MAD, first guess at the structure, which DFT may not use (18 atoms): 12 s on 4 vCPUs (AMD EPYC).", "r²SCAN single point, 5 runs (18 atoms): from 5 s (48 k-points, light settings) to 10 s (48 k-points, spin-polarised, light settings) on 4 vCPUs (AMD EPYC), summing to 41 s.", "r²SCAN single point, 6 runs (spin-polarised): from 10 s to 22 s (both of those: 36 atoms, 32 k-points, light settings) on 16 vCPUs (Intel Xeon), summing to 90 s.", "r²SCAN relaxation (18 atoms, 75 k-points, spin-polarised, 5 steps): 18 s on 16 vCPUs (Intel Xeon).", "r²SCAN single point with band energies, 2 runs (18 atoms, 144 k-points, spin-polarised): 18 s (bands at 34 k-points) and 34 s (bands at 52 k-points) on 16 vCPUs (Intel Xeon).", "Together these used 46 vCPU-minutes."]}}